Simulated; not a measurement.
{"formula": "Y2Te3", "space_group": "Fddd", "property": "dielectric response", "method": {"name": "r²SCAN perturbation theory for the field, and r²SCAN+rVV10 finite displacements for the vibrations, at 0 K", "program": "dft", "known_error": "In our tests against measurements, in r²SCAN, electronic permittivities of main-group and closed-shell compounds were typically 4% too high (65 crystals), and static ones under 20 were 4% off (85, mostly measured at room temperature)."}, "notes": ["In our tests on crystals that have gaps under 1.5 eV and no Pb or Bi, the electronic permittivity was up to 40% off.", "The indices and the reflectance, at normal incidence, hold well below the gap and above the vibrations, and the polarisability is by Clausius and Mossotti's relation. A single permittivity is a mean over directions, and the single index and the reflectance follow from the mean electronic permittivity. The principal indices are listed lowest first, and the birefringence is their spread.", "Tensors have x along a and y in the plane of a and b, and a Born tensor is that of the atom at its site's listed position, with a row for each direction of the field. An element's sites are numbered in the structure's order.", "The listed frequencies are harmonic, at Γ and transverse, with each degenerate set given once. Stability away from Γ wasn't calculated.", "The values leave out spin–orbit coupling.", "The remaining notes are on the crystal's structure and ground state.", "Without spin–orbit coupling, a narrow gap in r²SCAN+rVV10 of a compound of Sb, Te, Hg or Tl can be too wide as well as too narrow.", "With spin–orbit coupling a gap in r²SCAN+rVV10 is usually too narrow, so it needn't be nearer the real one than the gap without."], "caution": "Some of these results are doubtful; see the notes after them.", "values": {"static_permittivity": 16.5, "electronic_permittivity": 8.23, "ionic_permittivity": 8.25, "refractive_index": 2.87, "principal_refractive_indices": [2.856, 2.86, 2.89], "birefringence": 0.034, "reflectance_below_the_gap": 0.233, "electronic_polarisability_Å3_per_formula_unit": 29.2, "static_permittivity_tensor": [[16.1, 0, 0], [0, 16.7, 0], [0, 0, 16.7]], "electronic_permittivity_tensor": [[8.16, 0, 0], [0, 8.18, 0], [0, 0, 8.35]], "born_charges_e": [{"site": "Y1", "mean": 3.64, "tensor": [[3.11, 0.59, 0], [0.57, 3.2, 0], [0, 0, 4.62]]}, {"site": "Y2", "mean": 4.09, "tensor": [[4.42, -1.12, 0], [-1.21, 4.47, 0], [0, 0, 3.39]]}, {"site": "Te1", "mean": -2.51, "tensor": [[-1.57, 0, 0], [0, -3.71, -0.03], [0, -0.13, -2.25]]}, {"site": "Te2", "mean": -2.61, "tensor": [[-2.98, 0.23, 0.96], [0.24, -1.98, 0.18], [0.87, 0.24, -2.88]]}], "infrared_active_frequencies_cm-1": [51, 58, 67, 75, 81, 88, 98, 104, 107, 114, 122, 129, 134, 135, 147, 150, 154, 154, 171, 181, 188], "permittivity_that_each_adds": [0.02, 0.07, 0.12, 0.0, 0.3, 0.08, 0.02, 0.03, 0.09, 0.43, 0.18, 0.88, 2.13, 1.45, 1.16, 0.32, 0.48, 0.03, 0.21, 0.2, 0.07], "other_optical_frequencies_cm-1": [37, 52, 59, 60, 67, 71, 72, 72, 72, 74, 83, 84, 84, 97, 100, 104, 107, 109, 113, 120, 122, 126, 131, 140, 140, 142, 144, 146, 149, 154, 162, 163, 179, 188, 191, 191], "highest_polar_longitudinal_frequency_cm-1": 202}, "structure": {"origin_choice": 2, "cell": {"a": 8.683, "b": 12.256, "c": 26.016}, "sites": [["Y", "16g", 0.125, 0.125, 0.042], ["Y", "16g", 0.125, 0.125, 0.3755], ["Te", "16e", 0.3774, 0.125, 0.125], ["Te", "32h", 0.1242, 0.3757, 0.2081]], "relaxed_in": "r²SCAN+rVV10", "starting_structure": "a calculated one from the Materials Project"}, "ground_state": {"method": "r²SCAN+rVV10", "program": "dft", "energy_above_hull_meV_per_atom": 0, "magnetic_order": "none"}, "notes_on_the_results": {"notes": ["The least direct gap is only 0.87 eV in r²SCAN, whose gaps are usually too narrow, so the electronic permittivity and the figures that follow from it may be too large. In our tests r²SCAN's ε∞ was 7% above measurement in GaAs, but 29% in Cu₂O, whose band edge has d states.", "Of the 8.25 that the ions add to the mean permittivity, 2.13 comes from the vibration at 134 cm⁻¹ (kinetic energy 66% Y and 34% Te), 1.45 from that at 135 cm⁻¹ (76% Y and 24% Te) and 1.16 from that at 147 cm⁻¹ (67% Te and 33% Y). The lowest vibration that adds 0.1 or more is at 67 cm⁻¹ (67% Te and 33% Y), and adds 0.12. The polar vibrations' mean frequency, weighted by what each adds and taken over inverse squares, is 128 cm⁻¹. That leaves out those under 67 cm⁻¹, which together add only 0.08.", "The lowest optical vibration's kinetic energy is 62% Te and 38% Y, and the highest one's 74% Y and 26% Te.", "The structure's symmetry forbids piezoelectricity.", "The remaining notes are on the crystal's structure and ground state.", "The ground state's band edges weren't searched for again with spin–orbit coupling, so its gap with that may be too wide."]}, "run_times": {"this_property": ["r²SCAN+rVV10 finite-difference Γ-point phonons with their ground state (20 atoms, 32 k-points): 4.2 min on 16 vCPUs (AMD EPYC).", "r²SCAN DFPT permittivity and Born charges with their ground state (20 atoms, 32 k-points, 216-point k-mesh for the density and further k-points of its own for the field's response): 3.5 min on 16 vCPUs (AMD EPYC).", "Together these used 2.1 vCPU-hours."]}}